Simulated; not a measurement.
{"formula": "Ag2ZnF5", "space_group": "Cc", "property": "Bader charges", "method": {"name": "r²SCAN, with Bader's analysis of the density", "program": "our DFT code", "known_error": "In our tests on over 100 crystals, our DFT code's and VASP's mean charges of an element differed by 0.01 e in the median, and by about 0.3 e at most, in perchlorates, where our DFT code's match a calculation with all the electrons."}, "notes": ["Sites are numbered by element in the order of the structure's list, and are given only where an element's atoms differ by 0.05 e or more.", "A Bader charge is not an oxidation state: in a salt it's usually smaller, and in an alloy it also counts how the atoms share the space.", "Our own script averages the atoms' charges, and gives any maximum of the density on a bond between two like atoms of a non-metal or metalloid to those atoms.", "The remaining notes are on the crystal's structure and ground state.", "r²SCAN can choose the wrong magnetic order, or give one to a crystal that really has none."], "caution": "The crystal's structure or ground state is in some doubt; see the notes after the results.", "structure": {"cell": {"a": 11.862, "b": 5.494, "c": 7.433, "beta": 116.28}, "sites": [["Ag", "4a", 0, 0.0047, 0], ["Ag", "4a", 0.18, 0.4784, 0.8236], ["Zn", "4a", 0.3155, 0.0116, 0.1145], ["F", "4a", 0.1269, 0.1952, 0.4358], ["F", "4a", 0.1946, 0.2744, 0.0996], ["F", "4a", 0.2946, 0.131, 0.845], ["F", "4a", 0.3782, 0.3048, 0.5863], ["F", "4a", 0.4706, 0.2189, 0.2335]], "relaxed_in": "r²SCAN", "starting_structure": "a calculated one from the Alexandria database"}, "values": {"mean_charges_e": {"Ag": 1.05, "Zn": 1.52, "F": -0.72}, "charges_of_unlike_sites_e": {"F1": -0.67, "F2": -0.72, "F3": -0.75, "F4": -0.73, "F5": -0.74}, "mean_basin_volumes_Å3": {"Ag": 17.3, "Zn": 8.8, "F": 13.0}}, "ground_state": {"method": "r²SCAN", "program": "our DFT code", "energy_above_hull_meV_per_atom": 39, "magnetic_order": "ferromagnetic", "kind_of_order_is_decided_in_this_method": false}, "notes_on_the_results": {"notes": ["The remaining notes are on the crystal's structure and ground state.", "The magnetic order is undecided, since the lowest states are too close to rank with confidence.", "Without a U, the gap in r²SCAN of a compound with moments on an open d shell can be several times too narrow."]}, "run_times": {"this_property": ["Our DFT code, r²SCAN single point with Bader charges (16 atoms, 240 k-points, spin-polarised): 54 s on 16 vCPUs (AMD EPYC)."]}}